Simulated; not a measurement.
{"title": "Sb dissolved in Ti₂N", "series": ["Guests in Ti₂N, between the sites", "Guests in Ti₂N, on the N site", "Guests in Ti₂N, on the Ti site", "Sb in conducting nitrides, between the sites", "Sb in conducting nitrides, on a metal's site", "Sb in conducting nitrides, on a non-metal's site"], "method": "Plane-wave PAW DFT in our DFT code, in a neutral periodic cell of the ideal crystal, of fixed size, at 0 K, with no zero-point energy or spin–orbit coupling. The learned potential PET-MAD-S 1.6 proposed starting structures, and gives none of the values. r²SCAN relaxed them with quicker settings: a 2×2×2 k-mesh, a smearing of 0.2 eV, coarser grids, larger cores for a host's late metals, and plane waves that fade out around 390 eV. r²SCAN's energies are single points at those structures, on a 6×6×6 mesh (interpolated from a coarser one) with that cutoff at 510 eV and a search for lower electronic and magnetic states, and are extrapolated from a smearing of 0.1 eV to none. PBEsol, RPBE and optB86b-vdW gave single points on the coarse mesh, with spin only where r²SCAN has moments and with those structures stretched to each one's own lattice, and take r²SCAN's correction for the mesh.", "definitions": "A solution energy is that of putting one guest atom in the crystal, and is positive where that costs energy. The guest comes from rhombohedral Sb. A removed host atom goes to a reservoir at either of two limits. Each is where the host meets that pure element (hexagonal close-packed Ti; N₂ gas) or, if that comes first, where the other element's vacancies cost nothing. Each method has its own limits, which are named as in r²SCAN. These are outer bounds, which ignore antisites, the host's other compounds and any that the guest would form. A relaxation volume is by how much the defect would swell the crystal at a fixed shape (which the bulk modulus also assumes), from the cell's pressure. The strain energy is roughly what that swelling would take off the solution energy, and hasn't been taken off. A route's highest saddle includes the making of any vacancy, and so is its activation energy in equilibrium, along its easiest direction. Routes and sites that aren't listed aren't compared, and may be lower.", "known_errors": "These solution energies haven't been checked against measurements. Interstitials' barriers in compounds haven't been checked against measurements. In compounds, activation energies were on average 51% off the measured ones, and 9 of 10 were too high. That misses our mark for the values. In tests, a final mesh 1.6 times as dense moved 9 solution energies by 0.03 eV on average (0.9% of their size, and 0.06 eV at most). Cells of twice the size moved 15 solution energies by 0.05 eV on average (1.4% of their size, and 0.19 eV at most). VASP in our DFT code's place moved 9 solution energies by 0.01 eV on average (0.3% of their size, and 0.03 eV at most).", "doubts": ["Some of these results are doubtful; see the notes after them."], "host": {"name": "Ti₂N", "structure": "anti-rutile", "space_group": "P4_2/mnm (136)", "r²SCAN lattice constants, Å": [4.935, 4.935, 3.023], "r²SCAN bulk modulus, GPa": 217, "supercell": "96 sites, at least 11.57 Å from their images", "formation energy, eV per atom": {"r²SCAN": -1.47, "PBEsol": -1.47, "RPBE": -1.18, "optB86b-vdW": -1.45}, "r²SCAN chemical potentials, in eV from the pure elements'": {"Ti-rich": {"Ti": 0.0, "N": -4.4}, "N-rich": {"Ti": -2.2, "N": 0.0}}}, "sites": {"on the Ti site": {"solution energy, eV": {"against pure Ti": {"r²SCAN": 4.56, "PBEsol": 4.28, "RPBE": 4.24, "optB86b-vdW": 4.33}, "Ti-rich": {"r²SCAN": 4.56, "PBEsol": 4.28, "RPBE": 4.24, "optB86b-vdW": 4.33}, "N-rich": {"r²SCAN": 2.36, "PBEsol": 2.07, "RPBE": 2.46, "optB86b-vdW": 2.15}}, "agreement": "r²SCAN, PBEsol, RPBE and optB86b-vdW put its value against pure Ti from 4.24 to 4.56 eV, a spread of 7% of r²SCAN's value.", "in r²SCAN": {"guest's nearest atoms' distances, Å": {"N": [2.22, 2.41, 2.41]}, "guest's moment, μB": 0.0, "relaxation volume, Å³": 7.2, "those distances in the perfect crystal, Å": {"N": [2.07, 2.07, 2.07]}, "guest's distance from the site, Å": 0.09, "largest move of a host atom, Å": 0.27, "strain energy of the fixed cell, eV": 0.03, "atoms around the guest (x y z from it, Å)": "N -1.57 -1.57 0.00; N 1.21 1.21 1.69; N 1.21 1.21 -1.69; Ti -0.41 -2.42 1.52; Ti -2.42 -0.41 1.52; Ti -0.41 -2.42 -1.52; Ti -2.42 -0.41 -1.52; Ti 2.08 2.07 0.00; Ti -0.36 2.53 1.51; Ti 2.53 -0.36 1.51; Ti 2.53 -0.36 -1.51; Ti -0.36 2.53 -1.51; Ti 0.07 0.07 3.03; Ti 0.07 0.07 -3.03"}}, "on the N site": {"solution energy, eV": {"against pure N": {"r²SCAN": 9.04, "PBEsol": 9.09, "RPBE": 8.11, "optB86b-vdW": 9.01}, "Ti-rich": {"r²SCAN": 4.64, "PBEsol": 4.67, "RPBE": 4.55, "optB86b-vdW": 4.66}, "N-rich": {"r²SCAN": 9.04, "PBEsol": 9.09, "RPBE": 8.11, "optB86b-vdW": 9.01}}, "agreement": "r²SCAN, PBEsol, RPBE and optB86b-vdW put its value against pure N from 8.11 to 9.09 eV, a spread of 11% of r²SCAN's value.", "in r²SCAN": {"guest's nearest atoms' distances, Å": {"Ti": [2.4, 2.4, 2.44, 2.44, 2.44, 2.44]}, "guest's moment, μB": 0.0, "relaxation volume, Å³": 29.2, "those distances in the perfect crystal, Å": {"Ti": [2.07, 2.07, 2.07, 2.07, 2.07, 2.07]}, "guest's distance from the site, Å": 0.0, "largest move of a host atom, Å": 0.39, "strain energy of the fixed cell, eV": 0.49, "atoms around the guest (x y z from it, Å)": "Ti -1.70 -1.70 0.00; Ti 1.70 1.70 0.00; Ti 1.12 -1.11 1.86; Ti 1.12 -1.11 -1.86; Ti -1.11 1.12 1.86; Ti -1.11 1.12 -1.86; N 0.00 0.00 -3.15; N 0.00 0.00 3.15"}}, "added, as an interstitial": {"solution energy, eV": {"r²SCAN": 5.87, "PBEsol": 5.65, "RPBE": 5.69, "optB86b-vdW": 5.48}, "agreement": "r²SCAN, PBEsol, RPBE and optB86b-vdW put it from 5.48 to 5.87 eV, a spread of 7% of r²SCAN's value.", "in r²SCAN": {"form": "The guest lies off the sites, 1.65 Å from the nearest. Empty or shared sites: Ti (1.6 Å from the guest), Ti (1.7 Å from the guest), N (2.1 Å from the guest). An atom of Ti (2.4 Å from the guest) lies off the sites, 2.02 Å from an atom of N. An atom of Ti (2.5 Å from the guest) lies off the sites, 2.03 Å from an atom of N. An atom of N (3.3 Å from the guest) lies off the sites, 1.96 Å from an atom of Ti.", "guest's nearest atoms' distances, Å": {"Ti": [2.38, 2.46, 2.5, 2.56, 2.66, 2.82, 2.94], "N": [2.81, 2.88, 3.02]}, "guest's moment, μB": 0.0, "relaxation volume, Å³": 21.7, "atoms around the guest (x y z from it, Å)": "Ti 2.08 0.92 -0.72; Ti -1.67 1.40 1.14; Ti -1.78 -1.65 -0.61; Ti 1.16 -2.09 0.94; Ti -1.24 1.14 -2.05; N 2.62 -0.43 0.94; Ti 1.40 0.56 2.38; N -2.68 -0.47 0.94; Ti 0.98 -1.87 -2.04; N -0.03 -2.97 -0.58; Ti -1.47 -1.36 2.39; N -0.09 2.08 2.46; N -2.48 2.07 -0.60; Ti 0.95 3.02 0.94; N 2.53 -0.43 -2.14; N -2.58 -0.46 -2.08", "strain energy of the fixed cell, eV": 0.27}}}, "compared": {"Ti-rich": {"lowest of these sites": {"r²SCAN": "Ti site", "PBEsol": "Ti site", "RPBE": "Ti site", "optB86b-vdW": "Ti site"}, "each route's highest saddle over the guest on its lowest site, eV": {"as an interstitial": {"r²SCAN": 2.16, "PBEsol": 2.12, "RPBE": 2.19, "optB86b-vdW": 1.96}, "by Ti vacancies": {"r²SCAN": 4.2, "PBEsol": 4.48, "RPBE": 3.85, "optB86b-vdW": 4.18}}, "lowest of these routes": {"r²SCAN": "as an interstitial", "PBEsol": "as an interstitial", "RPBE": "as an interstitial", "optB86b-vdW": "as an interstitial"}}, "N-rich": {"lowest of these sites": {"r²SCAN": "Ti site", "PBEsol": "Ti site", "RPBE": "Ti site", "optB86b-vdW": "Ti site"}, "each route's highest saddle over the guest on its lowest site, or in a pair with a vacancy where that lies lower, eV": {"as an interstitial": {"r²SCAN": 5.16, "PBEsol": 4.73, "RPBE": 4.46, "optB86b-vdW": 4.77}, "by Ti vacancies": {"r²SCAN": 2.8, "PBEsol": 2.67, "RPBE": 2.57, "optB86b-vdW": 2.64}}, "such a pair's depth under the lowest site, with its vacancy paid for and with no clusters, eV": {"on Ti sites": {"r²SCAN": 0.8, "PBEsol": 0.4, "RPBE": 0.5, "optB86b-vdW": 0.63}}, "lowest of these routes": {"r²SCAN": "by Ti vacancies", "PBEsol": "by Ti vacancies", "RPBE": "by Ti vacancies", "optB86b-vdW": "by Ti vacancies"}}}, "notes_on_the_results": {"doubts": ["In r²SCAN the guest and a vacancy on the Ti sites still attract by 0.31 eV when 4.15 Å apart. If that comes from the cell's size, that site's solution, binding and activation energies are off by up to as much.", "The route by Ti vacancies has doubts, which its own record lists."]}, "run_times": ["r²SCAN relaxation of the perfect supercell, in our DFT code (96 atoms): 59 s on 16 vCPUs (AMD EPYC).", "r²SCAN single points at the full cutoff, on the fine mesh with a search for lower electronic states, and on the coarse mesh, in our DFT code (96 atoms): 1,086 s on 16 vCPUs (Intel Xeon).", "single points in PBEsol, RPBE, optB86b-vdW, in our DFT code (96 atoms): 85 s on 8 vCPUs (AMD EPYC).", "relaxations of a reference crystal or molecule in each functional, in our DFT code, 8 runs (2 to 6 atoms): 7 to 54 s each on 8 vCPUs (AMD EPYC).", "a search for single sites' forms with the learned potential PET-MAD-S 1.6, which only proposes structures, 2 runs (96 atoms): 76 to 103 s each on 4 vCPUs (AMD EPYC).", "r²SCAN relaxations of one site, in our DFT code, 2 runs (96 atoms): 78 to 178 s each on 8 vCPUs (AMD EPYC 9755).", "r²SCAN single points at the full cutoff, on the fine mesh with a search for lower electronic states, and on the coarse mesh, in our DFT code, 6 runs (96 to 97 atoms): 28 to 62 s each on one H100.", "single points in PBEsol, RPBE, optB86b-vdW, in our DFT code, 3 runs (96 to 97 atoms): 9 to 41 s each on one H100.", "a search for forms and paths with the learned potential PET-MAD-S 1.6, which only proposes structures (97 atoms): 1,128 s on 8 vCPUs (Intel Xeon).", "a stretch of the search for the lowest path, which is many r²SCAN relaxations and elastic bands, in our DFT code (97 atoms): 185 s on one H100."]}